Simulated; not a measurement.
{"formula": "ScZrAg6", "space_group": "Pmm2", "property": "Bader charges", "method": {"name": "r²SCAN, with Bader's analysis of the density", "program": "our DFT code", "known_error": "In our tests on over 100 crystals, our DFT code's and VASP's mean charges of an element differed by 0.01 e in the median, and by about 0.3 e at most, in perchlorates, where our DFT code's match a calculation with all the electrons."}, "notes": ["A Bader charge is not an oxidation state: in a salt it's usually smaller, and in an alloy it also counts how the atoms share the space.", "Our own script averages the atoms' charges, and gives any maximum of the density on a bond between two like atoms of a non-metal or metalloid to those atoms.", "Electrons between the atoms, as in an electride, count as an atom's unless the density has a maximum there."], "structure": {"cell": {"a": 4.855, "b": 5.987, "c": 5.007}, "sites": [["Sc", "1a", 0, 0, 0], ["Zr", "1d", 0.5, 0.5, 0.3097], ["Ag", "1b", 0, 0.5, 0.9836], ["Ag", "1c", 0.5, 0, 0.3241], ["Ag", "2g", 0, 0.2531, 0.4912], ["Ag", "2h", 0.5, 0.246, 0.8162]], "relaxed_in": "r²SCAN", "starting_structure": "a calculated one from the Open Quantum Materials Database"}, "values": {"mean_charges_e": {"Sc": 1.62, "Zr": 1.62, "Ag": -0.54}, "mean_basin_volumes_Å3": {"Sc": 11.3, "Zr": 14.7, "Ag": 19.9}}, "ground_state": {"method": "r²SCAN", "program": "our DFT code", "energy_above_hull_meV_per_atom": 29, "magnetic_order": "none"}, "run_times": {"this_property": ["Our DFT code, r²SCAN single point with Bader charges (8 atoms, 588 k-points): 41 s on 4 vCPUs (AMD EPYC)."]}}